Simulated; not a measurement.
{"formula": "ZrSiO4", "space_group": "I4_1/amd", "property": "point defect", "of": {"defect": "Si vacancy"}, "method": {"name": "HSE06 supercell at one k-point, with the atoms relaxed from where r²SCAN left them after a search in PBEsol, and corrected for its size, with r²SCAN's changes of energy in a larger supercell of 252 atoms", "program": "VASP 6.6.1, with our DFT code for the band gap and the permittivities, and pydefect 0.10.1 for the correction", "known_error": "This sort of defect wasn't checked systematically, but donors' levels deeper than 0.1 eV were 0.3 eV from measured ones on average, and anion vacancies' 0.5 eV; those tests had no larger supercell and no relaxation in the hybrid."}, "notes": ["Charges from +2 to −4 were calculated, in a supercell of 96 atoms whose images lie 11.1 Å apart. There, at one mean-value k-point, away from Γ, VASP relaxed 55 defect structures with PBEsol, and then, with r²SCAN, the best at each charge that the defect held. A relaxation stops, often at its first step in the second functional, once it is predicted to gain under 4 meV more in the first or 8 meV in the second, and that gain is counted. One that runs out of steps may have up to 50 meV left. The size correction (after Kumagai and Oba) uses a static permittivity of 11.9 to 12.6 by axis.", "At a charge of −2 or above, the vacancy's holes can bond the anions around it in many ways. So further starting structures brought those anions together, or moved one towards the empty site. The most promising new structures, if any, were also relaxed in r²SCAN, and count where it finds them clearly lower. A still lower one isn't ruled out.", "The remaining notes are on the crystal's structure and ground state.", "The gap in r²SCAN is typically 20 to 30% too narrow, by our tests."], "caution": "Some of these results are doubtful; see the notes after them.", "structure": {"origin_choice": 2, "cell": {"a": 6.624, "c": 5.989}, "sites": [["Zr", "4a", 0, 0.75, 0.125], ["Si", "4b", 0, 0.25, 0.375], ["O", "16h", 0, 0.066, 0.1959]], "relaxed_in": "r²SCAN", "starting_structure": "a measured one from the Crystallography Open Database"}, "values": {"host_band_gap_eV": 6.45, "stable_charges": null, "transition_levels": [{"charges": "+2/+1", "above_valence_band_eV": 1.35, "below_conduction_band_eV": 5.1}, {"charges": "+1/0", "above_valence_band_eV": 1.7, "below_conduction_band_eV": 4.75}, {"charges": "0/-1", "above_valence_band_eV": 2.49, "below_conduction_band_eV": 3.96}, {"charges": "-1/-4", "above_valence_band_eV": null, "below_conduction_band_eV": null}]}, "ground_state": {"method": "r²SCAN", "program": "our DFT code", "energy_above_hull_meV_per_atom": 0, "magnetic_order": "none"}, "notes_on_the_results": {"notes": ["VASP then relaxed the perfect cell and eight of the defect's structures in HSE06, on the same lattice. The perfect cell's atoms moved by up to 0.01 Å, which gained 0.01 eV, and the defect's structures were given the same moves beforehand. The valence-band top is the perfect cell's highest level, moved by r²SCAN's step from its k-point to the true top, and the gap of 6.4 eV is HSE06's by our DFT code.", "The study in r²SCAN has these doubts. The closed shell at a charge of −2 came out unstable beside a stable open one, from whose structure it wasn't started. So a lower form or spin of it may have been missed, and its energy and levels aren't settled. The hybrid started only from its structures, so a level beside a charge of −2 isn't settled here either.", "With r²SCAN, VASP also relaxed the states that are stable or nearly so in a larger supercell, of 252 atoms whose images lie 14.5 Å apart, and corrected them likewise. That changed their energies by −0.01 eV at +2, +0.02 eV at +1, +0.04 eV at 0, +0.03 eV at −1, +0.09 eV at −2, +0.35 eV at −3 and +0.51 eV at −4. HSE06 wasn't run in that cell, and its energies at those charges are given the same changes. A still larger cell might move a level by up to as much again, either way.", "As the Fermi level rises through the gap, the defect's charge seems to go from +2 to +1, then 0, then −1, then −4. (+2/+1) lies 1.35 eV above the valence-band top and 5.10 eV below the conduction-band bottom. (+1/0) lies 1.70 eV above the valence-band top and 4.75 eV below the conduction-band bottom. (0/−1) lies 2.49 eV above the valence-band top and 3.96 eV below the conduction-band bottom. (−1/−4) isn't settled, and came out 2.96 eV above the valence-band top and 3.48 eV below the conduction-band bottom. It takes more than one electron at once (negative U), and there the charge −2 lies 0.43 eV higher and −3 lies 0.53 eV higher.", "Counting from the valence-band top, the study from r²SCAN's energies, in the same gap, has (+2/+1) at 1.13 eV; (+1/0) at 1.85 eV; (0/−1) at 2.44 eV; (−1/−4) at 2.87 eV. Not all of that study's levels are settled.", "At a charge of −4, one Si atom nearby moves 1.8 Å, to lie between two empty sites, and then has 6 O at 1.81 Å. At a charge of −1, with one unpaired electron and 67% of the atoms' spin on one O, one O atom nearby moves 1.4 Å, and then has 1 O at 1.31 Å. At a charge of 0, one O atom nearby moves 1.6 Å, into the empty site, and then has 2 O at 1.40 to 1.47 Å. At a charge of +1, with one unpaired electron and 86% of the atoms' spin on two O, one O atom nearby moves 1.6 Å, into the empty site, and then has 2 O at 1.40 Å. At a charge of +2, one O atom nearby moves 1.7 Å, into the empty site, and then has 3 O at 1.39 to 1.43 Å.", "At a charge of −2 it can rearrange, but the best such structure that was found misses being stable by 0.43 eV where it comes nearest: its 4 nearest O (at first 1.62 Å away) move by up to 0.2 Å outwards and 0.5 Å inwards, and two O have formed a bond of 1.44 Å.", "The defect's own relaxation in HSE06 gained 0.08 eV at +2, 0.04 eV at +1, 0.03 eV at 0, 0.06 eV at −1, 0.02 eV at −2, 0.02 eV at −3 and 0.01 eV at −4.", "The following capture's numbers are only for information, and aren't settled, since one of its two states isn't counted as stable. At a charge of −2 the defect can capture a hole from the valence-band top, which frees 3.39 eV. The atoms then move, by 9.4 amu^½ Å in mass-weighted distance, and give 1.78 eV to phonons, so the emission peaks at 1.62 eV. Of that relaxation, 0.34 eV is the correction for the cell's size, mostly for the ions' polarisation beyond it. The motion and its forces are only those within the cell. By the forces that set off that motion, the phonons' mean energy is 66 meV, and so the Huang–Rhys factor is 27. That makes the band 0.81 eV wide at half its height in the cold, and 0.87 eV at 300 K. The two states' parabolas cross 0.37 eV up, which is the classical barrier to capture without light. Any error in HSE06's gap passes into these energies. This capture is at the level (−1/−2), 3.39 eV above the valence-band top and 3.05 eV below the conduction-band bottom. That isn't among the levels above, since the state at a charge of −2 misses being stable by 0.43 eV where it comes nearest. In that state, its 4 nearest O (at first 1.62 Å away) move by up to 0.2 Å outwards and 0.5 Å inwards, and two O have formed a bond of 1.44 Å.", "At a charge of +2 it has in effect become O on Si's site beside a vacancy of O. No barrier to that change was calculated, so a plain vacancy may persist, with other levels. Only the nearest neighbours are listed, so longer bonds may be left out.", "HSE06 often makes so wide a gap too narrow, by a few tenths of an eV or, in the widest, by over 2 eV, so levels may lie further from one edge or both than is given, and one just inside the true gap may be missed."]}, "run_times": {"this_property": ["Our DFT code, r²SCAN single point (12 atoms, 4×4×4 k-mesh): 5 s on 4 vCPUs (AMD EPYC).", "Our DFT code, HSE06 single point with band energies (12 atoms, 45 k-points, bands at 5 k-points): 21 s on 16 vCPUs (AMD EPYC).", "Our DFT code, r²SCAN single point with band energies (12 atoms, 192 k-points, bands at 4 k-points): 8 s on 4 vCPUs (AMD EPYC).", "Our DFT code, r²SCAN DFPT Γ-point phonons, permittivity and Born charges with their ground state (12 atoms, 4×4×4 k-mesh, further k-points of its own for the field's response): 8 s on 16 vCPUs (AMD EPYC).", "pydefect, finite-size charge corrections, 72 runs: 1 to 4 s each on 4 vCPUs, summing to 2.7 min.", "Its runs, timed or not, include those on the perfect crystal, and the semilocal search for the defect's structures."]}}